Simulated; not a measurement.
{"formula": "KAl3(SO4)2(OH)6", "space_group": "R-3m", "property": "the elastic constants, and the bulk, shear and Young's moduli", "method": {"name": "small strains, starting from the crystal as relaxed in SCAN", "program": "VASP 6.6.1", "run_in": "SCAN", "as_run": ["VASP strained the relaxed crystal, in SCAN."], "by_quantity": ["bulk modulus: SCAN, Hill's mean"], "in_general": "The cell is strained slightly along each independent direction, its atoms are relaxed, and the elastic constants are read from the stresses, in the ground state's own method and magnetic order. The moduli are Hill's means for a dense polycrystal at 0 K. They say how a perfect crystal gives at first, and nothing of when it yields or breaks. Our DFT code, VASP or ABINIT gives the forces and stresses, and our own scripts fit the constants to them. Outside our DFT code they also relax the atoms, and they correct VASP's stress for its cutoff."}, "notes": ["VASP strained the relaxed crystal, in SCAN."], "values": {"bulk_modulus_in_GPa": 69, "shear_modulus_in_GPa": 54, "Young's_modulus_in_GPa": 129}, "structure": {"cell": {"a": 6.97, "c": 17.094}, "sites": [["K", "3a", 0, 0, 0], ["Al", "9d", 0.5, 0, 0.5], ["H", "18h", 0.1366, 0.8634, 0.5538], ["S", "6c", 0, 0, 0.3043], ["O", "6c", 0, 0, 0.3895], ["O", "18h", 0.1153, 0.8847, 0.7253], ["O", "18h", 0.1261, 0.8739, 0.1401]], "relaxed_in": "SCAN", "starting_structure": "a measured one from the Crystallography Open Database"}, "notes_on_the_results": {"notes": ["Elastic constants in GPa (atoms relaxed under strains of about 1%, x along a and y in the plane of a and b): C₁₁ = 195, C₁₂ = 52.9, C₁₃ = 28.8, C₃₃ = 79.1, C₄₄ = 46.7, C₁₄ = 6.5.", "A polycrystal, by Hill's mean: bulk modulus 69.2 GPa, shear modulus 54.1 GPa, Young's modulus 129 GPa, Poisson's ratio 0.19."]}, "run_times": {"this_calculation": ["The learned potential PET-OMat, finite-difference Hessian to precondition DFT's relaxation, 5 runs (26 atoms): 9 to 10 s each on 4 vCPUs (AMD EPYC), summing to 48 s.", "VASP, SCAN relaxation in a fixed cell for the elastic constants, 5 runs (26 atoms, 108 k-points): from 4.0 min (2 steps) to 14 min (6 steps) on 16 vCPUs (AMD EPYC), summing to 52 min.", "Together these used 14 vCPU-hours."]}}